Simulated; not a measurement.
{"formula": "W3Te2Se4", "space_group": "P3m1", "property": "orbital make-up of the electronic states", "method": {"name": "r²SCAN+rVV10, with Löwdin's projections of the states", "program": "our DFT code", "known_error": "In our tests on 61 crystals, our DFT code and VASP agreed within 0.05 eV on a centre and 1 point on a share nine times in ten, but another choice of orbitals often changes a share by 10 to 60% of itself, and typically moves a centre by 0.1 eV, or by 0.3 for an early metal's d and 0.7 for a metal's p."}, "notes": ["Our DFT code projects the states on free atoms' orbitals, made orthogonal by Löwdin's method, and our own script averages over energy, so counts and shares are approximate.", "A shell's centre is the mean energy of the middle 80% of its filled states, over all its element's atoms, and its marks are the means around their 10% and 90% points. Its count includes its share of the bonds, so a formally empty shell has one too.", "Energies are from the valence-band top, and states are counted down to −17 eV. A shell may have gaps between its marks, so its centre is a mean and needn't be a level. Weight in a distant band can pull a mark far out, and the centre too.", "The shares of the highest filled and the lowest empty state are means over any states that are degenerate with them. Those within 0.3 eV can differ, since a flatter band nearby can outweigh that state.", "The rest of the states lies in shells that aren't named, such as most elements' outer s, or in no orbital, as between the atoms. Most metals' empty p shells aren't projected on, so their neighbours' counts and shares take in part of that weight.", "These states are calculated without spin–orbit coupling, which would split Se 4p, Te 5p and W 5d.", "The remaining notes are on the crystal's structure and ground state.", "Without spin–orbit coupling, a narrow gap in r²SCAN+rVV10 of a compound of Sb, Te, Hg or Tl can be too wide as well as too narrow.", "With spin–orbit coupling a gap in r²SCAN+rVV10 is usually too narrow, so it needn't be nearer the real one than the gap without."], "values": {"filled_shells": {"W 5d": {"electrons_per_atom": 5.1, "centre_eV": -3.09, "lower_mark_eV": -7.7, "upper_mark_eV": -0.9}, "Te 5s": {"electrons_per_atom": 1.8, "centre_eV": -11.38, "lower_mark_eV": -13.0, "upper_mark_eV": -5.9}, "Te 5p": {"electrons_per_atom": 4.1, "centre_eV": -3.32, "lower_mark_eV": -6.1, "upper_mark_eV": -0.8}, "Se 4p": {"electrons_per_atom": 4.3, "centre_eV": -4.0, "lower_mark_eV": -6.3, "upper_mark_eV": -1.9}}, "shares_within_0.3_eV_of_the_valence_band_top_percent": {"Te 5p": 49, "W 5d": 43, "Se 4p": 1, "the rest": 6}, "shares_within_0.3_eV_of_the_conduction_band_bottom_percent": {"W 5d": 74, "Se 4p": 13, "Te 5p": 4, "the rest": 9}, "shares_of_the_highest_filled_state_percent": {"W 5d": 79, "Te 5p": 15, "the rest": 6}, "shares_of_the_lowest_empty_state_percent": {"W 5d": 83, "Se 4p": 5, "the rest": 12}}, "structure": {"cell": {"a": 3.373, "c": 20.928}, "sites": [["W", "1a", 0, 0, 0], ["W", "1a", 0, 0, 0.3598], ["W", "1b", "1/3", "2/3", 0.6708], ["Te", "1b", "1/3", "2/3", 0.0892], ["Te", "1b", "1/3", "2/3", 0.9108], ["Se", "1a", 0, 0, 0.5925], ["Se", "1a", 0, 0, 0.7492], ["Se", "1b", "1/3", "2/3", 0.2814], ["Se", "1b", "1/3", "2/3", 0.4381]], "relaxed_in": "r²SCAN+rVV10", "starting_structure": "a calculated one from the Alexandria database"}, "ground_state": {"method": "r²SCAN+rVV10", "program": "our DFT code", "energy_above_hull_meV_per_atom": 50, "magnetic_order": "none"}, "run_times": {"this_property": ["Our DFT code, r²SCAN+rVV10 single point with density of states (9 atoms, 243 k-points, 1,083-point k-mesh for the density of states): 35 s on 16 vCPUs (AMD EPYC)."]}}